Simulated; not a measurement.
{"formula": "YZrRuIr", "space_group": "P4mm", "property": "Bader charges", "method": {"name": "r²SCAN, with Bader's analysis of the density", "program": "our DFT code", "known_error": "In our tests on over 100 crystals, our DFT code's and VASP's mean charges of an element differed by 0.01 e in the median, and by about 0.3 e at most, in perchlorates, where our DFT code's match a calculation with all the electrons."}, "notes": ["A Bader charge is not an oxidation state: in a salt it's usually smaller, and in an alloy it also counts how the atoms share the space.", "Our own script averages the atoms' charges, and gives any maximum of the density on a bond between two like atoms of a non-metal or metalloid to those atoms.", "Electrons between the atoms, as in an electride, count as an atom's unless the density has a maximum there.", "The values leave out spin–orbit coupling."], "values": {"mean_charges_e": {"Y": 1.62, "Zr": 1.68, "Ru": -1.52, "Ir": -1.77}, "mean_basin_volumes_Å3": {"Y": 14.0, "Zr": 12.8, "Ru": 23.2, "Ir": 24.9}}, "structure": {"cell": {"a": 3.341, "c": 6.704}, "sites": [["Y", "1a", 0, 0, 0], ["Zr", "1a", 0, 0, 0.4963], ["Ru", "1b", 0.5, 0.5, 0.2709], ["Ir", "1b", 0.5, 0.5, 0.7292]], "relaxed_in": "r²SCAN", "starting_structure": "a calculated one from the Alexandria database"}, "ground_state": {"method": "r²SCAN", "program": "our DFT code", "energy_above_hull_meV_per_atom": 41, "magnetic_order": "none"}, "run_times": {"this_property": ["Our DFT code, r²SCAN single point with Bader charges (4 atoms, 2,744 k-points): 20 s on 4 vCPUs (AMD EPYC)."]}}